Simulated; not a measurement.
{"formula": "RbNaTiO3", "space_group": "C2/c", "property": "orbital make-up of the electronic states", "method": {"name": "r²SCAN, with Löwdin's projections of the states", "program": "our DFT code", "known_error": "In our tests on 61 crystals, our DFT code and VASP agreed within 0.05 eV on a centre and 1 point on a share nine times in ten, but another choice of orbitals often changes a share by 10 to 60% of itself, and typically moves a centre by 0.1 eV, or by 0.3 for an early metal's d and 0.7 for a metal's p."}, "notes": ["Our DFT code projects the states on free atoms' orbitals, made orthogonal by Löwdin's method, and our own script averages over energy, so counts and shares are approximate.", "A shell's centre is the mean energy of the middle 80% of its filled states, over all its element's atoms, and its marks are the means around their 10% and 90% points. Its count includes its share of the bonds, so a formally empty shell has one too.", "What a shell has below the lowest energy that is counted, as in the 2s bands of N, O and F, is left out, so its count can be short.", "Energies are from the valence-band top, and states are counted down to −12 eV, or −17 for Rb 4p. A shell may have gaps between its marks, so its centre is a mean and needn't be a level. Weight in a distant band can pull a mark far out, and the centre too.", "The shares of the highest filled and the lowest empty state are means over any states that are degenerate with them. Those within 0.3 eV can differ, since a flatter band nearby can outweigh that state.", "The rest of the states lies in shells that aren't named, such as most elements' outer s, or in no orbital, as between the atoms. Most metals' empty p shells aren't projected on, so their neighbours' counts and shares take in part of that weight.", "These states are calculated without spin–orbit coupling, which would split Rb 4p.", "The remaining notes are on the crystal's structure and ground state.", "In a wide-gap oxide of Ti, V, Nb, Ta, Mo or W, the gap in r²SCAN is typically 0 to 15% below the measured edge of absorption, by our tests."], "values": {"filled_shells": {"Rb 4p": {"electrons_per_atom": 6.0, "centre_eV": -9.31, "lower_mark_eV": -9.5, "upper_mark_eV": -9.1}, "Ti 3d": {"electrons_per_atom": 2.1, "centre_eV": -2.26, "lower_mark_eV": -3.1, "upper_mark_eV": -1.3}, "O 2p": {"electrons_per_atom": 5.0, "centre_eV": -1.49, "lower_mark_eV": -2.8, "upper_mark_eV": -0.3}}, "shares_within_0.3_eV_of_the_valence_band_top_percent": {"O 2p": 97, "Ti 3d": 1, "the rest": 2}, "shares_within_0.3_eV_of_the_conduction_band_bottom_percent": {"Ti 3d": 81, "O 2p": 13, "the rest": 5}, "shares_of_the_highest_filled_state_percent": {"O 2p": 98, "the rest": 2}, "shares_of_the_lowest_empty_state_percent": {"Ti 3d": 80, "O 2p": 10, "the rest": 10}}, "structure": {"cell": {"a": 5.879, "b": 10.965, "c": 5.54, "beta": 92.3}, "sites": [["Rb", "4e", 0, 0.2326, 0.25], ["Na", "4e", 0, 0.9244, 0.25], ["Ti", "4e", 0, 0.5517, 0.25], ["O", "4e", 0, 0.7118, 0.25], ["O", "8f", 0.2146, 0.4924, 0.4985]], "relaxed_in": "r²SCAN", "starting_structure": "a calculated one from the Materials Project"}, "ground_state": {"method": "r²SCAN", "program": "our DFT code", "energy_above_hull_meV_per_atom": 0, "magnetic_order": "none"}, "notes_on_the_results": {"notes": ["The highest energy at which Rb 4p holds most of the states is −8.99 eV, and the next band begins 5.55 eV above that."]}, "run_times": {"this_property": ["Our DFT code, r²SCAN single point with density of states (12 atoms, 5×5×5 k-mesh, 1,210-point k-mesh for the density of states): 20 s on 16 vCPUs (AMD EPYC)."]}}